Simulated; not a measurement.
{"formula": "IrSn", "space_group": "P6_3/mmc", "property": "plasma frequency and Fermi velocity", "method": {"name": "r²SCAN", "program": "The DFT code and BoltzTraP2 26.3.1", "known_error": "In our tests on 28 metals, its plasma frequencies missed the measured ones by 13% in the median and were mostly too high, most of all in the magnets Fe and FeSn, at 1.7 and 2.6 times the measured."}, "notes": ["BoltzTraP2 interpolated the bands from 231 irreducible k-points. The sums over the Fermi surface are at 300 K, without spin–orbit coupling. The plasma frequency is Drude's, unscreened. All electrons are taken to have one mean free path λ, which isn't calculated. Correlations that make electrons heavier are left out."], "structure": {"cell": {"a": 3.989, "c": 5.634}, "sites": [["Ir", "2a", 0, 0, 0], ["Sn", "2c", "1/3", "2/3", 0.25]], "relaxed_in": "r²SCAN", "starting_structure": "a measured one from the Crystallography Open Database"}, "values": {"plasma_frequency_eV": 6.42, "rms_fermi_velocity_1e5_m_per_s": 9.18, "resistivity_times_mean_free_path_1e-16_ohm_m2": 11.3, "lowest_plasma_frequency_eV": 5.32, "highest_plasma_frequency_eV": 6.91, "resistivity_times_mean_free_path_along_best_axis_1e-16_ohm_m2": 10.1, "resistivity_times_mean_free_path_along_worst_axis_1e-16_ohm_m2": 14.9}, "ground_state": {"method": "r²SCAN", "program": "dft", "energy_above_hull_meV_per_atom": 0, "magnetic_order": "none"}, "notes_on_the_results": {"notes": ["The plasma frequency is 6.91 eV in the ab plane and 5.32 along c, with a root mean square of 6.42.", "The resistivity times λ is 10.1 × 10⁻¹⁶ Ω m² in the ab plane and 14.9 along c, with a harmonic mean of 11.3."]}, "run_times": {"this_property": ["r²SCAN single point with band energies, 3 runs (4 atoms, 700 k-points): from 8 s (bands at 95 k-points) to 18 s (bands at 231 k-points) on 4 vCPUs (Intel Xeon), summing to 41 s.", "BoltzTraP2, band interpolation and Boltzmann transport, 2 runs (4 atoms): 15 s (4 bands, 95 irreducible k-points) and 16 s (3 bands, 231 irreducible k-points) on 4 vCPUs (AMD EPYC).", "Together these used 4.8 vCPU-minutes."]}}